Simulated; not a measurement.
{"material": "Lu₃Si₅ on InAlAs₂(001)", "family": "semiconductors under one contact", "design": {"semiconductor": "InAlAs2", "face": "(001)", "contact": "Lu3Si5"}, "name": "Lu₃Si₅ on InAlAs₂(001)", "semiconductor": "InAlAs2", "semiconductor_face": "(001)", "contact": "Lu3Si5", "contact_structure": "AlB₂ type with ordered vacancies", "contact_space_group": "P-62m", "spin": "none, so any magnetic order is left out", "terminating_element": null, "segregated_element": null, "method": "Periodic cells of alternating semiconductor and contact, each with two interfaces and its own orientation of the contact, which takes the strain. The learned potential PET-MAD chose each cell's endings and arrangement. Our DFT code then relaxed all but the semiconductor's middle in r²SCAN (PAW, 480 eV). A barrier joins r²SCAN's Fermi level to the bulk's HSE06 band edges through the electrostatic potential in that middle, with spin–orbit coupling in the valence edge. It and the interface energy are means of the cell's two interfaces. The interface energy is against the bulk semiconductor and the strained contact, whose strain energy is the learned potential's, at the chemical potentials given, which are in the middle of any range that is left free, and against the pure element for any added atoms. That with no reservoir has each cell at the potentials that favour it least, of those that the two crystals allow with the difference between the two mixed elements held as given. A relaxation has settled once its forces are under 0.12 eV/Å and the next step promises under 0.03 eV, or once they are under 0.35 eV/Å and two steps have gained under 0.03 eV.", "check_against_measurements": {"summary": "The calculated electron barriers were compared with 84 published values, for cleanly laid metals and a few silicides on 16 semiconductors, and their difference between two semiconductors under one contact was 0.42 eV off (root mean square), or 0.38 eV without two partly finished cases. Diamond, SiC, GaN and ZnO were then set aside, as their barriers had been 0.6 to 1.2 eV off in separate checks of changing the contact, and on the other eleven it was 0.30 eV off, against 0.58 eV for predicting none, with barriers that were 0.16 eV too low on average, and nearly 0.4 eV on ZnS, ZnTe and CdTe. The difference between two contacts on one III–V crystal was worse than predicting none, and so was that between two nitrides or other such compounds on Si or Ge. On Ge, counting a later comparison, six of the seven contacts that were calculated under 0.35 eV measure 0.49 to 0.60. The ordered alloys, InAs, GaSb, AlSb, AlP, BP, BAs, BeTe, CdSe, the polar faces of CdS, compound contacts on any of these but Si and Ge, hole barriers, interface energies and the effect of changing the face are unchecked.", "properties": {"electron barrier": {"bar": "missed, with an error in a change of 0.42 eV, against a bar of 0.40 and 1.50 for predicting no change, once two partly finished cases are counted", "least_change_taken_as_resolved": "0.45 eV"}}, "failed": {"a barrier's change between two contacts on one III–V crystal": "an error in a change of 0.22 eV, against a bar of 0.40 and 0.17 for predicting no change", "a barrier's change between two nitrides or other such compounds on Si or Ge": "an error in a change of 0.36 eV, against a bar of 0.40 and 0.26 for predicting no change"}}, "known_limit": "Where our DFT code holds a lanthanide's 4f shell in the core, it uses pslibrary's PAW files with an added f projector. That projector was set by agreement with VASP, so a repeat in VASP isn't wholly independent.", "notes": ["arsenic's chemical potential is against its layers as r²SCAN relaxed them, which lie much further apart than in grey arsenic", "the 4f electrons of Lu are held in the core, as for a trivalent atom", "every interface is clean and at 0 K; the search lets the outer 3 to 4 Å of each crystal mix, which for a reactive metal can take up most or all of the contact, as that may be only 11 Å thick", "the search is short and can miss the lowest arrangement, and the barriers have no image lowering or band bending", "the k-mesh is shifted to leave out the zone's centre, so states at a band's very edge aren't sampled; a negative barrier means that the Fermi level lies in the band, and its size is rough", "VASP supplied the band edges' small steps from the k-mesh to the true extrema, and the spin–orbit shift", "the two mixed elements' chemical potentials differ as the energies of formation of InAs and AlAs do, or as nearly as the contact allows", "InAlAs₂ is an ordered crystal, which stands for the alloy with equal parts"], "caution": "Some of these results are doubtful; see the notes after them.", "electron_barrier_eV": 0.87, "hole_barrier_eV": 0.49, "hse06_band_gap_eV": 1.36, "interface_energy_J_per_m2": 0.07, "interface_energy_with_no_reservoir_J_per_m2": 0.78, "values_are": "means over the cells", "cells_without_a_result": 0, "barrier_standard_error_eV": 0.2, "barrier_standard_error_is": "from the difference between a cell's two interfaces", "chemical_potentials_against_the_elements_eV": {"In": -0.37, "Al": -0.85, "As": -0.37, "Lu": -0.87, "Si": -0.52}, "cells": [{"contact_face": "(10-10)", "contact_strains_percent": [2.4, -3.3], "area_angstrom2": 103.6, "formula": "Al24As54In24Lu38Si50", "electron_barrier_eV": 0.87, "hole_barrier_eV": 0.49, "interface_energy_J_per_m2": 0.07, "rough_electron_barriers_at_the_semiconductors_upper_and_lower_faces_from_the_field_in_its_middle_eV": [0.67, 1.07], "k_mesh": [4, 2, 1], "largest_force_eV_per_angstrom": 0.084, "relaxation_settled": true, "thickest_mixed_layer_angstrom": 1.9, "contact_atoms": 88, "contact_atoms_over_3.6_angstrom_from_the_semiconductors": 65, "structure_from_the_learned_potential": {"lattice_angstrom": [[8.311, 0.0, 0.0], [0.0, 12.467, 0.0], [-1.583, 4.133, 41.981]], "species": ["Si", "Si", "Si", "Si", "Lu", "Lu", "Lu", "Si", "Si", "Si", "Si", "Lu", "Lu", "Lu", "Lu", "Lu", "As", "As", "As", "As", "As", "As", "Lu", "Si", "In", "In", "In", "In", "In", "In", "As", "As", "As", "As", "As", "As", "Al", "Al", "Al", "Al", "Al", "Al", "As", "As", "As", "As", "As", "As", "In", "In", "In", "In", "In", "In", "As", "As", "As", "As", "As", "As", "Al", "Al", "Al", "Al", "Al", "Al", "As", "As", "As", "As", "As", "As", "In", "In", "In", "In", "In", "In", "As", "As", "As", "As", "As", "As", "Al", "Al", "Al", "Al", "Al", "Al", "As", "As", "As", "As", "As", "As", "In", "In", "In", "In", "In", "In", "As", "As", "As", "As", "As", "As", "Al", "Al", "Al", "Al", "Al", "Al", "As", "As", "As", "As", "As", "As", "Lu", "Si", "Lu", "Lu", "Lu", "Lu", "Si", "Si", "Si", "Si", "Si", "Si", "Si", "Si", "Lu", "Lu", "Lu", "Lu", "Lu", "Lu", "Lu", "Lu", "Si", "Si", "Si", "Si", "Si", "Si", "Si", "Si", "Lu", "Lu", "Lu", "Lu", "Si", "Si", "Si", "Si", "Si", "Si", "Si", "Si", "Si", "Si", "Si", "Si", "Lu", "Lu", "Lu", "Lu", "Lu", "Lu", "Lu", "Lu", "Si", "Si", "Si", "Si", "Si", "Si", "Si", "Si", "Lu", "Lu", "Lu", "Lu", "Si", "Si", "Si", "Si"], "cartesian_positions_angstrom": [[6.118, 4.27, -15.28], [1.977, 4.304, -15.811], [1.954, 10.523, -15.593], [6.112, 10.397, -15.414], [4.098, 12.394, -15.658], [8.129, 12.389, -15.652], [4.023, 6.166, -15.43], [1.954, 1.936, -15.368], [6.112, 1.935, -15.251], [1.958, 8.215, -15.248], [6.102, 8.077, -14.982], [8.226, 6.178, -15.335], [3.969, 9.612, -13.519], [8.214, 9.532, -13.483], [3.993, 2.872, -13.482], [8.194, 2.91, -13.493], [1.983, 4.954, -13.396], [4.228, 12.464, -12.931], [-0.233, 12.456, -12.928], [6.016, 4.179, -11.902], [1.948, 8.514, -11.911], [6.006, 8.225, -11.928], [3.686, 6.425, -11.517], [6.155, -0.006, -11.551], [1.995, 12.572, -11.479], [2.066, 2.63, -10.234], [6.534, 6.202, -10.022], [6.156, 2.165, -10.112], [6.15, 10.273, -10.161], [2.04, 10.214, -9.924], [4.11, 6.223, -8.781], [-0.001, 2.167, -8.587], [4.072, 2.137, -8.531], [-0.114, 10.32, -8.491], [4.167, 10.348, -8.457], [0.459, 6.205, -8.761], [-0.034, 0.031, -7.276], [8.335, 4.267, -7.274], [8.342, 8.164, -7.274], [4.112, 0.03, -7.22], [4.18, 4.228, -7.256], [4.181, 8.212, -7.249], [6.211, 0.017, -5.905], [6.257, 4.18, -5.906], [6.262, 8.276, -5.905], [2.031, 0.0, -5.899], [2.099, 4.171, -5.898], [2.099, 8.293, -5.9], [6.233, 10.389, -4.298], [6.233, 2.078, -4.298], [6.233, 6.233, -4.298], [2.078, 10.389, -4.298], [2.078, 2.078, -4.298], [2.078, 6.233, -4.298], [0.0, 10.389, -2.695], [0.0, 2.078, -2.695], [0.0, 6.233, -2.695], [4.156, 10.389, -2.695], [4.156, 2.078, -2.695], [4.156, 6.233, -2.695], [0.0, 0.0, -1.348], [8.311, 4.156, -1.348], [8.311, 8.311, -1.348], [4.156, 0.0, -1.348], [4.156, 4.156, -1.348], [4.156, 8.311, -1.348], [6.233, 0.0, 0.0], [6.233, 4.156, 0.0], [6.233, 8.311, 0.0], [2.078, 0.0, 0.0], [2.078, 4.156, 0.0], [2.078, 8.311, 0.0], [6.233, 10.389, 1.603], [6.233, 2.078, 1.603], [6.233, 6.233, 1.603], [2.078, 10.389, 1.603], [2.078, 2.078, 1.603], [2.078, 6.233, 1.603], [0.0, 10.389, 3.206], [0.0, 2.078, 3.206], [0.0, 6.233, 3.206], [4.156, 10.389, 3.206], [4.156, 2.078, 3.206], [4.156, 6.233, 3.206], [0.0, 0.0, 4.554], [8.311, 4.156, 4.554], [8.311, 8.311, 4.554], [4.156, 0.0, 4.554], [4.156, 4.156, 4.554], [4.156, 8.311, 4.554], [6.233, 0.094, 5.903], [6.239, 4.15, 5.917], [6.234, 8.207, 5.9], [2.076, 0.089, 5.905], [2.071, 4.147, 5.908], [2.077, 8.215, 5.903], [6.207, 10.382, 7.302], [2.045, 10.384, 7.321], [2.055, 2.145, 7.603], [6.254, 2.147, 7.61], [2.061, 6.154, 7.592], [6.261, 6.156, 7.607], [8.271, 10.377, 8.859], [4.131, 10.384, 8.856], [4.155, 2.237, 9.226], [4.159, 6.06, 9.215], [8.321, 2.169, 9.283], [0.022, 6.129, 9.274], [4.15, 8.302, 10.158], [4.149, -0.007, 10.168], [8.195, 12.361, 10.257], [8.209, 8.397, 10.267], [0.136, 4.158, 10.92], [4.306, 4.156, 10.936], [6.126, 8.508, 11.578], [6.124, 12.213, 11.591], [2.028, 12.24, 11.512], [2.044, 8.501, 11.532], [2.27, 4.138, 12.425], [6.43, 4.151, 12.428], [4.362, 10.359, 12.671], [1.486, 10.376, 12.981], [6.612, 1.43, 13.572], [2.445, 1.426, 13.597], [2.452, 6.825, 13.61], [6.6, 6.865, 13.597], [4.525, 8.454, 14.987], [0.389, 8.384, 15.001], [0.37, 2.294, 15.242], [4.529, 2.227, 15.238], [4.532, 12.316, 15.108], [0.384, 12.423, 15.172], [4.526, 6.102, 15.388], [0.371, 6.053, 15.384], [6.681, 10.431, 15.453], [6.58, 4.188, 15.615], [2.459, 4.185, 15.637], [2.417, 10.447, 15.586], [6.61, 7.294, 17.168], [6.603, 1.074, 17.171], [2.449, 7.3, 17.167], [2.454, 1.075, 17.174], [0.365, 9.317, 17.222], [0.368, 3.132, 17.406], [4.553, 9.339, 17.211], [4.53, 3.129, 17.382], [0.372, 11.646, 17.546], [0.377, 5.445, 17.739], [4.542, 11.656, 17.522], [4.532, 5.496, 17.793], [6.58, 10.27, 19.113], [6.57, 4.016, 19.186], [2.485, 10.264, 19.126], [2.486, 4.015, 19.186], [0.374, 7.828, 19.098], [0.374, 1.524, 19.138], [4.534, 7.894, 19.111], [4.533, 1.555, 19.178], [0.375, 11.648, 20.524], [0.375, 5.407, 20.518], [4.534, 11.571, 20.718], [4.531, 5.338, 20.714], [0.373, 9.338, 20.983], [0.374, 3.072, 21.01], [4.532, 9.22, 21.178], [4.53, 2.98, 21.177], [6.639, 1.042, 21.062], [6.643, 7.299, 21.007], [2.422, 1.041, 21.061], [2.417, 7.3, 21.008], [6.56, 10.442, 22.789], [6.575, 4.222, 22.724], [2.499, 10.445, 22.785], [2.485, 4.221, 22.723], [0.373, 12.44, 22.827], [0.373, 6.226, 22.775], [4.532, 12.797, 22.863], [4.534, 6.66, 22.786], [0.376, 2.329, 23.32], [0.376, 8.542, 23.25], [4.534, 2.745, 24.22], [4.532, 9.058, 24.348], [6.662, 0.893, 24.787], [6.61, 7.172, 24.761], [2.399, 0.893, 24.784], [2.455, 7.16, 24.746], [0.368, 10.967, 24.723], [0.374, 4.76, 24.624], [4.541, 11.366, 24.752], [4.535, 5.122, 24.586]]}, "structure_relaxed_in_r2scan": {"lattice_angstrom": [[8.311, 0.0, 0.0], [0.0, 12.467, 0.0], [-1.6, 4.139, 42.05]], "species": ["Si", "Si", "Si", "Si", "Lu", "Lu", "Lu", "Si", "Si", "Si", "Si", "Lu", "Lu", "Lu", "Lu", "Lu", "As", "As", "As", "As", "As", "As", "Lu", "Si", "In", "In", "In", "In", "In", "In", "As", "As", "As", "As", "As", "As", "Al", "Al", "Al", "Al", "Al", "Al", "As", "As", "As", "As", "As", "As", "In", "In", "In", "In", "In", "In", "As", "As", "As", "As", "As", "As", "Al", "Al", "Al", "Al", "Al", "Al", "As", "As", "As", "As", "As", "As", "In", "In", "In", "In", "In", "In", "As", "As", "As", "As", "As", "As", "Al", "Al", "Al", "Al", "Al", "Al", "As", "As", "As", "As", "As", "As", "In", "In", "In", "In", "In", "In", "As", "As", "As", "As", "As", "As", "Al", "Al", "Al", "Al", "Al", "Al", "As", "As", "As", "As", "As", "As", "Lu", "Si", "Lu", "Lu", "Lu", "Lu", "Si", "Si", "Si", "Si", "Si", "Si", "Si", "Si", "Lu", "Lu", "Lu", "Lu", "Lu", "Lu", "Lu", "Lu", "Si", "Si", "Si", "Si", "Si", "Si", "Si", "Si", "Lu", "Lu", "Lu", "Lu", "Si", "Si", "Si", "Si", "Si", "Si", "Si", "Si", "Si", "Si", "Si", "Si", "Lu", "Lu", "Lu", "Lu", "Lu", "Lu", "Lu", "Lu", "Si", "Si", "Si", "Si", "Si", "Si", "Si", "Si", "Lu", "Lu", "Lu", "Lu", "Si", "Si", "Si", "Si"], "cartesian_positions_angstrom": [[6.133, 4.277, -15.269], [1.99, 4.278, -15.795], [1.96, 10.49, -15.569], [6.119, 10.419, -15.392], [4.104, 12.392, -15.675], [8.134, 12.387, -15.662], [4.054, 6.155, -15.493], [1.957, 1.916, -15.358], [6.122, 1.938, -15.265], [1.972, 8.168, -15.203], [6.122, 8.081, -15.123], [8.226, 6.16, -15.401], [3.989, 9.643, -13.508], [8.213, 9.544, -13.487], [3.988, 2.909, -13.535], [8.225, 2.929, -13.509], [1.98, 4.991, -13.402], [4.208, 12.483, -12.94], [-0.216, 12.454, -12.929], [5.992, 4.163, -11.898], [1.948, 8.516, -11.942], [6.014, 8.236, -11.941], [3.724, 6.433, -11.492], [6.154, -0.013, -11.566], [1.999, 12.517, -11.486], [2.022, 2.495, -10.18], [6.552, 6.166, -10.038], [6.138, 2.163, -10.123], [6.142, 10.263, -10.177], [2.04, 10.194, -9.903], [4.121, 6.221, -8.776], [-0.048, 2.169, -8.561], [4.07, 2.138, -8.528], [-0.128, 10.32, -8.502], [4.174, 10.355, -8.459], [0.464, 6.207, -8.764], [-0.044, 0.024, -7.269], [8.325, 4.276, -7.265], [8.335, 8.158, -7.277], [4.104, 0.031, -7.212], [4.177, 4.223, -7.248], [4.184, 8.216, -7.244], [6.203, 0.013, -5.896], [6.25, 4.183, -5.896], [6.261, 8.279, -5.9], [2.022, -0.0, -5.894], [2.092, 4.172, -5.893], [2.095, 8.294, -5.899], [6.233, 10.389, -4.298], [6.233, 2.078, -4.298], [6.233, 6.233, -4.298], [2.078, 10.389, -4.298], [2.078, 2.078, -4.298], [2.078, 6.233, -4.298], [0.0, 10.389, -2.695], [0.0, 2.078, -2.695], [0.0, 6.233, -2.695], [4.156, 10.389, -2.695], [4.156, 2.078, -2.695], [4.156, 6.233, -2.695], [0.0, 0.0, -1.348], [8.311, 4.156, -1.348], [8.311, 8.311, -1.348], [4.156, 0.0, -1.348], [4.156, 4.156, -1.348], [4.156, 8.311, -1.348], [6.233, 0.0, 0.0], [6.233, 4.156, 0.0], [6.233, 8.311, 0.0], [2.078, 0.0, 0.0], [2.078, 4.156, 0.0], [2.078, 8.311, 0.0], [6.233, 10.389, 1.603], [6.233, 2.078, 1.603], [6.233, 6.233, 1.603], [2.078, 10.389, 1.603], [2.078, 2.078, 1.603], [2.078, 6.233, 1.603], [0.0, 10.389, 3.206], [0.0, 2.078, 3.206], [0.0, 6.233, 3.206], [4.156, 10.389, 3.206], [4.156, 2.078, 3.206], [4.156, 6.233, 3.206], [0.0, 0.0, 4.554], [8.311, 4.156, 4.554], [8.311, 8.311, 4.554], [4.156, 0.0, 4.554], [4.156, 4.156, 4.554], [4.156, 8.311, 4.554], [6.236, 0.089, 5.908], [6.241, 4.154, 5.913], [6.235, 8.212, 5.905], [2.081, 0.084, 5.909], [2.074, 4.152, 5.908], [2.081, 8.218, 5.907], [6.22, 10.382, 7.323], [2.068, 10.383, 7.336], [2.067, 2.146, 7.59], [6.267, 2.148, 7.597], [2.072, 6.158, 7.591], [6.275, 6.158, 7.603], [8.294, 10.376, 8.869], [4.147, 10.377, 8.887], [4.168, 2.248, 9.2], [4.174, 6.053, 9.205], [8.335, 2.179, 9.257], [0.033, 6.127, 9.266], [4.204, 8.278, 10.181], [4.194, 0.018, 10.166], [8.235, 12.379, 10.249], [8.251, 8.389, 10.277], [0.138, 4.15, 10.908], [4.313, 4.148, 10.931], [6.184, 8.526, 11.603], [6.173, 12.214, 11.573], [2.066, 12.243, 11.496], [2.091, 8.506, 11.54], [2.266, 4.127, 12.392], [6.431, 4.135, 12.404], [4.379, 10.381, 12.63], [1.543, 10.388, 12.946], [6.586, 1.437, 13.562], [2.411, 1.45, 13.586], [2.398, 6.764, 13.603], [6.574, 6.801, 13.583], [4.508, 8.445, 15.0], [0.357, 8.366, 15.016], [0.35, 2.287, 15.252], [4.512, 2.218, 15.228], [4.523, 12.317, 15.082], [0.358, 12.42, 15.147], [4.509, 6.086, 15.35], [0.347, 6.042, 15.384], [6.654, 10.434, 15.519], [6.567, 4.183, 15.637], [2.437, 4.183, 15.659], [2.394, 10.447, 15.578], [6.603, 7.31, 17.106], [6.586, 1.096, 17.119], [2.421, 7.319, 17.102], [2.437, 1.095, 17.113], [0.348, 9.321, 17.228], [0.353, 3.134, 17.407], [4.523, 9.323, 17.205], [4.516, 3.135, 17.38], [0.353, 11.638, 17.548], [0.36, 5.434, 17.768], [4.523, 11.619, 17.463], [4.522, 5.489, 17.788], [6.565, 10.225, 19.119], [6.553, 3.964, 19.199], [2.474, 10.225, 19.117], [2.482, 3.963, 19.194], [0.361, 7.865, 19.112], [0.365, 1.559, 19.144], [4.524, 7.909, 19.122], [4.521, 1.624, 19.199], [0.363, 11.659, 20.454], [0.363, 5.413, 20.491], [4.523, 11.558, 20.749], [4.519, 5.352, 20.716], [0.366, 9.366, 21.003], [0.366, 3.092, 21.017], [4.522, 9.188, 21.217], [4.521, 2.966, 21.225], [6.649, 1.066, 21.079], [6.657, 7.314, 21.031], [2.394, 1.066, 21.078], [2.384, 7.317, 21.032], [6.533, 10.464, 22.768], [6.548, 4.256, 22.734], [2.518, 10.465, 22.777], [2.5, 4.255, 22.736], [0.369, 12.433, 22.801], [0.366, 6.238, 22.787], [4.526, 12.811, 22.855], [4.526, 6.631, 22.802], [0.366, 2.328, 23.285], [0.368, 8.572, 23.273], [4.523, 2.766, 24.298], [4.529, 9.06, 24.414], [6.667, 0.864, 24.832], [6.623, 7.154, 24.776], [2.38, 0.863, 24.833], [2.43, 7.145, 24.761], [0.36, 11.04, 24.736], [0.36, 4.808, 24.643], [4.534, 11.366, 24.73], [4.528, 5.123, 24.625]]}}], "notes_on_the_results": {"notes": ["in cell 1 the two interfaces together are rich in the semiconductor's anions, as the search could choose among a face's endings and add atoms; a real contact with fewer to draw on could have another barrier", "in its cell the two crystals have mixed, so the interface isn't abrupt: the barrier there is that of the mixed layer found, and not of the contact's own crystal and face, and the interface energy includes the heat of that reaction, as far as this thin cell and short search let it go", "the search could add or remove atoms at the chemical potentials given, as if from a reservoir, and the interface energy includes what that gained; had the two crystals been their only source, with pure elements left over or the alloy's proportions shifted, the same cells would give 0.78 J/m², or less if those elements reacted in turn", "along (001) this ordered alloy is a stack of pure planes, and the search tried only three of each face's four endings, so which parent compound's layer meets the contact, and a surplus of up to a plane, may come from that limit or from only a slight preference"]}, "run_times": ["structure search with the learned potential PET-MAD (190 atoms): 733 s on 16 vCPUs (AMD EPYC).", "r²SCAN relaxation in our DFT code (190 atoms): 1,647 s on 16 vCPUs (AMD EPYC).", "r²SCAN single point in our DFT code (190 atoms): 365 s on 60 vCPUs (Intel Xeon)."]}